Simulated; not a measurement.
{"formula": "Pt2Bi3Sb", "space_group": "P2_1", "property": "Mössbauer parameters", "of": {"nucleus": "121Sb"}, "method": {"name": "r²SCAN+rVV10", "program": "dft", "known_error": "In our tests its isomer shifts missed 16 measured ones by 0.5 mm/s on average, and its quadrupole couplings missed 83 measured ones of various elements, three of them Sb's, by 10% in the median."}, "notes": ["The parameters are for atoms at rest. Velocities are for the γ ray of 37.13 keV. The coupling is eQVzz, for the ground level's tabulated quadrupole moment Q of −543 mb (Stone, IAEA, INDC(NDS)-0833, 2021).", "The isomer shift is against InSb, from the density at the nucleus by a straight line that is fitted to the measured shifts of 16 sites. In our tests that line put InSb itself at +0.47 mm/s, and not at zero. How well it ranks similar crystals hasn't been tested.", "Spin–orbit coupling is left out, which can move the gradients at and beside Pt, Bi and Sb. In our tests it moved some heavy elements' by next to nothing, and Bi's in Bi₂Se₃ by over half."], "values": {"sites": {"Sb": {"isomer_shift_mm_per_s": -0.4, "quadrupole_coupling_mm_per_s": -2.08, "Vzz_1e21_V_per_m2": 4.74, "asymmetry": 0.34, "Vzz_axis": "towards a neighbouring Bi"}}}, "structure": {"cell": {"a": 6.67, "b": 6.674, "c": 6.672, "beta": 91.26}, "sites": [["Pt", "2a", 0.2386, 0, 0.5001], ["Pt", "2a", 0.248, 0.4897, 0.9895], ["Bi", "2a", 0.118, 0.8646, 0.8708], ["Bi", "2a", 0.3745, 0.6221, 0.3716], ["Bi", "2a", 0.3797, 0.1218, 0.1308], ["Sb", "2a", 0.1245, 0.3664, 0.6242]], "relaxed_in": "r²SCAN+rVV10", "starting_structure": "a calculated one from the Materials Project"}, "ground_state": {"method": "r²SCAN+rVV10", "program": "dft", "energy_above_hull_meV_per_atom": 13, "magnetic_order": "none"}, "notes_on_the_results": {"notes": ["By Löwdin's projections, Sb's valence shell holds 1.72 s and 3.29 p electrons, of which the p orbital along the axis of Vzz holds 1.03 electrons, and the two across it 1.13 each on average. These counts move charge from anions to cations, so they compare only between sites with like neighbours, and to about 0.03 electron. In our tests an imbalance of under 0.2 electron followed the gradient poorly. In a few test crystals an s electron was worth about −19 mm/s of shift, and a p electron +1.", "The remaining notes are on the crystal's structure and ground state.", "Spin–orbit coupling takes the ground state's density of states at the Fermi level from 0.23 to 0.17 per eV per atom."]}, "run_times": {"this_property": ["r²SCAN+rVV10 single point with electric field gradients, 2 runs (12 atoms): 33 s (288 k-points) and 64 s (640 k-points) on 16 vCPUs (AMD EPYC).", "r²SCAN+rVV10 single point (12 atoms, 288 k-points): 59 s on 16 vCPUs (AMD EPYC).", "Together these used 42 vCPU-minutes."]}}